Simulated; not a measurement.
{"formula": "Rb3PuO4(OH)2·H2O", "space_group": "P2_1/c", "property": "electric field gradients and quadrupole couplings", "method": {"name": "r²SCAN+U (U = 1 eV on Pu)", "program": "dft", "known_error": "In our tests on 74 crystals, none a known magnet or with a U, 83 quadrupole couplings lay typically 10% from the measured ones, but small ones can be far off, and in four salts with nearly degenerate d orbitals Fe's Mössbauer splittings were mostly 1.6 to 3 times too large."}, "notes": ["The gradients are for atoms at rest. Vzz is the tensor's principal value of largest size. A coupling is the size of eQVzz/h, for the isotope's tabulated quadrupole moment Q (Stone, IAEA, INDC(NDS)-0833, 2021). A site's number counts its element's sites in the structure's order.", "Spin–orbit coupling is left out, which can move the gradients at and beside Pu. In our tests it moved some heavy elements' by next to nothing, and Bi's in Bi₂Se₃ by over half.", "The gradients are those of the magnetic state, whose order, uneven filling of the orbitals or slight distortion can give a site a gradient or an asymmetry that the structure's symmetry forbids. Where it makes a site's atoms differ, the largest is given. An NQR line leaves out the hyperfine field of that order, which would split it.", "Our tests had no ²H. Where water or a CH₃, NH₃ or NH₄ group turns, a measured coupling is an average, and can be far smaller.", "The remaining notes are on the crystal's structure and ground state.", "With spin–orbit coupling a gap in r²SCAN+U is usually too narrow, so it needn't be nearer the real one than the gap without.", "r²SCAN+U can choose the wrong magnetic order, or give one to a crystal that really has none."], "caution": "Some of these results are doubtful; see the notes after them.", "structure": {"cell": {"a": 6.418, "b": 11.245, "c": 13.504, "beta": 116.8}, "sites": [["Rb", "4e", 0.0092, 0.2206, 0.2439], ["Rb", "4e", 0.2612, 0.6222, 0.0537], ["Rb", "4e", 0.4584, 0.5397, 0.632], ["Pu", "4e", 0.3707, 0.2053, 0.5923], ["O", "4e", 0.0465, 0.1663, 0.0088], ["O", "4e", 0.0613, 0.0191, 0.8622], ["O", "4e", 0.1994, 0.1094, 0.6417], ["O", "4e", 0.2588, 0.1168, 0.4597], ["O", "4e", 0.3134, 0.5736, 0.8234], ["O", "4e", 0.4583, 0.6983, 0.457], ["O", "4e", 0.4852, 0.2089, 0.2259], ["H", "4e", 0.0137, 0.1123, 0.056], ["H", "4e", 0.0611, 0.0776, 0.9185], ["H", "4e", 0.0802, 0.5399, 0.708], ["H", "4e", 0.2988, 0.5134, 0.8712]], "relaxed_in": "r²SCAN+U (U = 1 eV on Pu)", "starting_structure": "a calculated one from the Materials Project"}, "values": {"sites": {"Rb1": {"Vzz_1e21_V_per_m2": -3.49, "asymmetry": 0.3, "Vzz_axis": "at 82° to the line to its nearest atom, an H", "isotope": "87Rb", "quadrupole_coupling_size_MHz": 11.3, "highest_NQR_line_MHz": 5.72}, "Rb2": {"Vzz_1e21_V_per_m2": 2.98, "asymmetry": 0.63, "Vzz_axis": "at 64° to its shortest bond (to O)", "isotope": "87Rb", "quadrupole_coupling_size_MHz": 9.63, "highest_NQR_line_MHz": 5.13}, "Rb3": {"Vzz_1e21_V_per_m2": -1.4, "asymmetry": 0.48, "Vzz_axis": "at 56° to its shortest bond (to O)", "isotope": "87Rb", "quadrupole_coupling_size_MHz": 4.53, "highest_NQR_line_MHz": 2.35}, "Pu": {"Vzz_1e21_V_per_m2": null}, "O1": {"Vzz_1e21_V_per_m2": 11.5, "asymmetry": 0.31, "isotope": "17O", "quadrupole_coupling_size_MHz": 7.12, "highest_NQR_line_MHz": 2.1}, "O2": {"Vzz_1e21_V_per_m2": -10.7, "asymmetry": 0.94, "isotope": "17O", "quadrupole_coupling_size_MHz": 6.6, "highest_NQR_line_MHz": 1.76}, "O3": {"Vzz_1e21_V_per_m2": 5.91, "asymmetry": 0.58, "isotope": "17O", "quadrupole_coupling_size_MHz": 3.66, "highest_NQR_line_MHz": 1.04}, "O4": {"Vzz_1e21_V_per_m2": 6.1, "asymmetry": 0.73, "isotope": "17O", "quadrupole_coupling_size_MHz": 3.78, "highest_NQR_line_MHz": 1.05}, "O5": {"Vzz_1e21_V_per_m2": 11.6, "asymmetry": 0.46, "isotope": "17O", "quadrupole_coupling_size_MHz": 7.19, "highest_NQR_line_MHz": 2.08}, "O6": {"Vzz_1e21_V_per_m2": 5.77, "asymmetry": 0.58, "isotope": "17O", "quadrupole_coupling_size_MHz": 3.57, "highest_NQR_line_MHz": 1.01}, "O7": {"Vzz_1e21_V_per_m2": 5.72, "asymmetry": 0.73, "isotope": "17O", "quadrupole_coupling_size_MHz": 3.54, "highest_NQR_line_MHz": 0.979}, "H1": {"Vzz_1e21_V_per_m2": 4.02, "asymmetry": 0.04, "isotope": "2H", "quadrupole_coupling_size_MHz": 0.278, "highest_NQR_line_MHz": 0.211}, "H2": {"Vzz_1e21_V_per_m2": 2.42, "asymmetry": 0.13, "isotope": "2H", "quadrupole_coupling_size_MHz": 0.167, "highest_NQR_line_MHz": 0.131}, "H3": {"Vzz_1e21_V_per_m2": 2.63, "asymmetry": 0.15, "isotope": "2H", "quadrupole_coupling_size_MHz": 0.182, "highest_NQR_line_MHz": 0.143}, "H4": {"Vzz_1e21_V_per_m2": 4.11, "asymmetry": 0.04, "isotope": "2H", "quadrupole_coupling_size_MHz": 0.284, "highest_NQR_line_MHz": 0.216}}}, "ground_state": {"method": "r²SCAN+U", "program": "dft", "energy_above_hull_meV_per_atom": 0, "magnetic_order": "ferromagnetic", "kind_of_order_is_decided_in_this_method": false}, "notes_on_the_results": {"notes": ["In 10²¹ V/m², Vzz comes out as −76.2 (asymmetry 0.09) at Pu. That isn't given as a value, since the f shell may be partly filled, and this calculation can't be relied on for which of its orbitals are filled.", "Where the asymmetry is near 1, Vzz's sign and axis say little.", "The remaining notes are on the crystal's structure and ground state.", "The ground state's moments on plutonium are the spins alone, without the orbital moments that spin–orbit coupling brings. The real moments on plutonium, and their order, may be quite different, or they may vanish.", "The magnetic order is undecided, since the lowest states are too close to rank with confidence.", "The electrons with a U may settle in several states, and this is the lowest that a search found in this cell.", "The ground state's band edges weren't searched for again with spin–orbit coupling, so its gap with that may be too wide."]}, "run_times": {"this_property": ["r²SCAN+U single point with electric field gradients (60 atoms, 54 k-points, spin-polarised): 2.5 min on 16 vCPUs (AMD EPYC)."]}}